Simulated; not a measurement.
{"material": "amorphous Ho₀.₇Tb₀.₃O₁.₅ on GaN", "family": "amorphous insulators on GaN and silicon carbide", "design": {"channel": "GaN", "host": "Ho", "guest": "Tb", "share": 0.3, "nitrogen": 0}, "what": "one cell of amorphous Ho₀.₇Tb₀.₃O₁.₅", "formula": "Ho28Tb12O60", "method": "Quenched from the melt with the learned potential PET-MAD, which also gave the vibrations, and relaxed with its cell in r²SCAN (our DFT code). The gap with vibrations is from one snapshot, so its difference from the gap at rest is noisy. A gap is at Γ. It passes over one filled level for every 20 anions, and up to as many empty ones that are spread over fewer than ten atoms. The optical permittivity is from r²SCAN in VASP.", "check_against_measurements": {"summary": "Barriers for holes were compared with 18 photoemission values from three groups, mostly of simple oxides on GaN. A change of insulator within one group's values was 0.63 eV off, against 1.03 eV for predicting no change, but among the metal oxides alone it was hardly better than predicting no change. Barriers for electrons failed the same check (1.6 eV off, no better than no change), and oxynitrides, the interface's own dipole and the other properties are unchecked.", "properties": {"barrier for holes": {"bar": "missed, with an error in a change of 0.63 eV, where 0.5 was allowed and predicting no change gives 1.03", "least_change_taken_as_resolved": "0.65 eV"}}, "failed": {"barrier for electrons": "an error in a change of 1.63 eV, against a bar of 0.50 and 1.60 for predicting no change"}}, "known_limit": "Against 12 measured cases on GaN and SiC, ten of this method's conduction edges were within about 0.8 eV, as often high as low. MgO's was about 3 eV too low, and that of an oxide of Al and Ti 1.5 eV too high. So a change in the barrier for electrons between insulators was no better than predicting none. Where our DFT code holds a lanthanide's 4f shell in the core, it uses pslibrary's PAW files with an added f projector. That projector was set by agreement with VASP, so a repeat in VASP isn't wholly independent.", "caveats": ["The learned potential treated Ho as Y. DFT has Ho with its 4f shell in the core, so the edges leave out any 4f levels.", "The learned potential treated Tb as Y. DFT has Tb with its 4f shell in the core, so the edges leave out any 4f levels.", "By our own rule, a cell is partly crystallised if its cations' strongest Bragg peak is over half a perfect crystal's. Glassy ones have 0.15 to 0.4 of it, and some lie between.", "The hybrid's gaps of these glasses can miss those of real films by about 2 eV either way. Silica's is 9.9 eV against a measured 8.9 (Afanas'ev and Stesmans, 2000), and MgO's barriers on GaN are 2.3 eV for holes and 0.1 for electrons, against a measured 1.2 and 2.8 (Supardan and colleagues, 2019)."], "quench_ps": 13.8, "partly_crystallised": false, "density_g_cm3": 8.638, "optical_permittivity_zz": 3.945, "gap_ev": {"r2scan": 4.053, "hse06": 5.033, "dielectric_dependent_pbe0": 5.799, "dielectric_dependent_pbe0_with_vibrations": 5.396}, "cations": {"Ho": {"anions_around": 6.25, "median_bond_angstrom": 2.257}, "Tb": {"anions_around": 6.5, "median_bond_angstrom": 2.325}}, "largest_force_left_ev_angstrom": 0.019, "structure_from_learned_potential": {"lattice_angstrom": [[11.456, 0.0, 0.0], [0.0, 11.456, 0.0], [0.0, 0.0, 11.456]], "sites_fractional": [["Tb", 0.4546, 0.0444, 0.3945], ["Tb", 0.2955, 0.792, 0.3328], ["O", 0.0199, 0.3851, 0.8238], ["Ho", 0.3729, 0.3447, 0.9352], ["Ho", 0.8773, 0.505, 0.8483], ["O", 0.6875, 0.2701, 0.125], ["Tb", 0.5917, 0.4333, 0.7454], ["Ho", 0.413, 0.8964, 0.8358], ["O", 0.5698, 0.5879, 0.583], ["O", 0.3659, 0.1805, 0.2817], ["Ho", 0.2992, 0.0921, 0.1234], ["O", 0.3561, 0.8942, 0.4883], ["Tb", 0.6804, 0.2214, 0.5146], ["Ho", 0.0826, 0.3558, 0.0158], ["O", 0.612, 0.1659, 0.3433], ["O", 0.4442, 0.5139, 0.8372], ["O", 0.5489, 0.3316, 0.5857], ["Tb", 0.7465, 0.4537, 0.1574], ["O", 0.5877, 0.8157, 0.945], ["O", 0.3668, 0.7043, 0.9971], ["Ho", 0.2156, 0.991, 0.5561], ["Ho", 0.6042, 0.1638, 0.9634], ["Tb", 0.8806, 0.2161, 0.7995], ["O", 0.7821, 0.0896, 0.9131], ["O", 0.3708, 0.9427, 0.2444], ["O", 0.3262, 0.1432, 0.5133], ["O", 0.8793, 0.463, 0.2921], ["O", 0.3356, 0.9442, 0.0022], ["Ho", 0.0143, 0.9907, 0.2838], ["O", 0.2225, 0.2208, 0.0012], ["Ho", 0.9781, 0.2921, 0.3157], ["O", 0.8702, 0.9636, 0.4319], ["Ho", 0.699, 0.9346, 0.5417], ["O", 0.541, 0.0397, 0.8243], ["Ho", 0.7334, 0.0972, 0.2122], ["Ho", 0.7018, 0.9256, 0.8289], ["Ho", 0.0029, 0.8335, 0.7882], ["Tb", 0.0302, 0.5774, 0.2166], ["O", 0.1226, 0.9867, 0.133], ["Ho", 0.958, 0.7991, 0.4922], ["O", 0.763, 0.3597, 0.807], ["O", 0.5876, 0.8422, 0.4201], ["Tb", 0.507, 0.3063, 0.2166], ["Ho", 0.1694, 0.1198, 0.8447], ["Ho", 0.8978, 0.4997, 0.4826], ["Ho", 0.9525, 0.1048, 0.5472], ["O", 0.9229, 0.154, 0.2003], ["O", 0.8606, 0.8573, 0.917], ["O", 0.6933, 0.591, 0.8331], ["O", 0.3011, 0.3984, 0.5336], ["O", 0.1115, 0.7149, 0.888], ["O", 0.884, 0.5645, 0.6632], ["O", 0.7005, 0.6471, 0.1489], ["O", 0.0523, 0.1767, 0.6911], ["O", 0.1204, 0.8729, 0.3976], ["O", 0.8359, 0.8341, 0.6629], ["O", 0.366, 0.4199, 0.2995], ["Ho", 0.7284, 0.6749, 0.6539], ["Ho", 0.267, 0.6132, 0.8364], ["O", 0.4469, 0.2157, 0.0595], ["O", 0.0489, 0.9231, 0.6224], ["Ho", 0.4836, 0.8624, 0.1095], ["O", 0.6127, 0.4706, 0.326], ["O", 0.7898, 0.1066, 0.6441], ["O", 0.0312, 0.6288, 0.4166], ["O", 0.1711, 0.5486, 0.6826], ["Tb", 0.1673, 0.811, 0.0432], ["Tb", 0.8228, 0.7786, 0.0822], ["O", 0.5053, 0.4647, 0.0761], ["O", 0.3497, 0.7535, 0.7307], ["O", 0.3018, 0.0214, 0.7326], ["O", 0.0737, 0.3944, 0.4818], ["O", 0.106, 0.3901, 0.2112], ["O", 0.0023, 0.1891, 0.9422], ["O", 0.0822, 0.9569, 0.9016], ["O", 0.6026, 0.8343, 0.6817], ["O", 0.6022, 0.0156, 0.1072], ["O", 0.5642, 0.0716, 0.5576], ["Ho", 0.9458, 0.0314, 0.0183], ["Ho", 0.1922, 0.5569, 0.5017], ["O", 0.3565, 0.6421, 0.4533], ["O", 0.2382, 0.4765, 0.9936], ["O", 0.5228, 0.278, 0.8289], ["O", 0.9116, 0.4876, 0.0461], ["Ho", 0.5473, 0.6217, 0.9612], ["O", 0.9954, 0.7403, 0.1263], ["Ho", 0.2494, 0.2799, 0.3945], ["Ho", 0.4567, 0.7555, 0.5776], ["Tb", 0.3458, 0.5558, 0.154], ["Ho", 0.6315, 0.67, 0.3305], ["O", 0.2046, 0.6745, 0.2058], ["O", 0.0857, 0.1401, 0.4005], ["O", 0.7914, 0.6779, 0.4598], ["O", 0.8486, 0.9391, 0.1718], ["Ho", 0.1442, 0.3574, 0.6763], ["O", 0.4624, 0.7063, 0.2288], ["O", 0.2833, 0.2691, 0.7718], ["Tb", 0.4378, 0.1653, 0.6872], ["Ho", 0.468, 0.4684, 0.4664], ["O", 0.8592, 0.2769, 0.4731]]}, "structure_after_r2scan": {"lattice_angstrom": [[11.456, -0.056, -0.497], [-0.056, 11.191, 0.333], [-0.497, 0.333, 11.255]], "sites_fractional": [["Tb", 0.4441, 0.054, 0.4257], ["Tb", 0.2946, 0.8064, 0.3226], ["O", 0.0239, 0.4124, 0.8257], ["Ho", 0.3837, 0.3427, 0.944], ["Ho", 0.9324, 0.5657, 0.8877], ["O", 0.7017, 0.2752, 0.1412], ["Tb", 0.6038, 0.4364, 0.7478], ["Ho", 0.4346, 0.8821, 0.8475], ["O", 0.5638, 0.58, 0.5989], ["O", 0.3653, 0.1862, 0.2923], ["Ho", 0.329, 0.0822, 0.1348], ["O", 0.3611, 0.8875, 0.4904], ["Tb", 0.6832, 0.2499, 0.5215], ["Ho", 0.0959, 0.3424, 0.0116], ["O", 0.6182, 0.1361, 0.3593], ["O", 0.437, 0.5227, 0.8256], ["O", 0.5233, 0.3172, 0.5985], ["Tb", 0.7574, 0.4715, 0.1049], ["O", 0.5842, 0.8024, 0.9721], ["O", 0.3554, 0.7019, 0.9812], ["Ho", 0.2282, 0.9425, 0.5965], ["Ho", 0.6174, 0.1532, 0.9818], ["Tb", 0.8897, 0.2568, 0.7726], ["O", 0.7773, 0.1371, 0.8856], ["O", 0.4258, 0.9478, 0.2652], ["O", 0.3085, 0.1253, 0.5304], ["O", 0.8644, 0.4699, 0.28], ["O", 0.3662, 0.9359, 0.0184], ["Ho", 0.041, 0.9873, 0.2747], ["O", 0.2369, 0.2096, 0.0087], ["Ho", 0.9662, 0.3011, 0.2763], ["O", 0.8696, 0.9687, 0.3949], ["Ho", 0.696, 0.9555, 0.4794], ["O", 0.5426, 0.044, 0.8368], ["Ho", 0.7621, 0.1118, 0.2454], ["Ho", 0.7001, 0.9918, 0.7568], ["Ho", 0.9734, 0.8405, 0.7847], ["Tb", 0.0129, 0.585, 0.2053], ["O", 0.1899, 0.9474, 0.181], ["Ho", 0.9503, 0.7982, 0.4867], ["O", 0.7755, 0.3896, 0.6456], ["O", 0.5961, 0.799, 0.4591], ["Tb", 0.5226, 0.3091, 0.2358], ["Ho", 0.1698, 0.1177, 0.8467], ["Ho", 0.869, 0.4844, 0.4694], ["Ho", 0.9616, 0.1123, 0.5305], ["O", 0.9345, 0.1419, 0.1706], ["O", 0.8321, 0.8951, 0.8878], ["O", 0.7057, 0.5303, 0.9018], ["O", 0.2745, 0.3947, 0.5285], ["O", 0.0886, 0.6995, 0.8926], ["O", 0.8904, 0.6715, 0.7271], ["O", 0.6761, 0.656, 0.1643], ["O", 0.0503, 0.1911, 0.6877], ["O", 0.1202, 0.8586, 0.4166], ["O", 0.8022, 0.8788, 0.6249], ["O", 0.3773, 0.4175, 0.3062], ["Ho", 0.7174, 0.7039, 0.6422], ["Ho", 0.253, 0.6156, 0.8285], ["O", 0.4693, 0.2038, 0.0762], ["O", 0.038, 0.9259, 0.6221], ["Ho", 0.5125, 0.8539, 0.1362], ["O", 0.62, 0.4393, 0.3842], ["O", 0.8091, 0.1281, 0.6367], ["O", 0.0029, 0.6343, 0.3987], ["O", 0.1626, 0.563, 0.6617], ["Tb", 0.1924, 0.8208, 0.0278], ["Tb", 0.7767, 0.8017, 0.0588], ["O", 0.4938, 0.4616, 0.0885], ["O", 0.3154, 0.78, 0.7171], ["O", 0.3024, 0.0185, 0.761], ["O", 0.037, 0.3967, 0.4966], ["O", 0.1261, 0.4073, 0.2411], ["O", 0.0142, 0.1904, 0.9252], ["O", 0.0781, 0.9535, 0.9145], ["O", 0.5811, 0.817, 0.7215], ["O", 0.6714, 0.9869, 0.1244], ["O", 0.5837, 0.0642, 0.5856], ["Ho", 0.9246, 0.0411, 0.9979], ["Ho", 0.1678, 0.5596, 0.4786], ["O", 0.3392, 0.6385, 0.4557], ["O", 0.2421, 0.4698, 0.9859], ["O", 0.536, 0.2851, 0.8508], ["O", 0.9375, 0.4212, 0.0657], ["Ho", 0.5356, 0.6139, 0.9673], ["O", 0.8898, 0.6463, 0.0545], ["Ho", 0.2387, 0.275, 0.3863], ["Ho", 0.4475, 0.7411, 0.5926], ["Tb", 0.3273, 0.5497, 0.1587], ["Ho", 0.625, 0.6386, 0.3446], ["O", 0.1858, 0.6829, 0.1872], ["O", 0.0793, 0.1567, 0.3801], ["O", 0.7896, 0.6635, 0.4714], ["O", 0.9281, 0.8954, 0.1449], ["Ho", 0.1437, 0.3668, 0.672], ["O", 0.4483, 0.6963, 0.2401], ["O", 0.286, 0.2728, 0.7806], ["Tb", 0.4295, 0.1707, 0.7034], ["Ho", 0.4459, 0.4644, 0.4827], ["O", 0.8428, 0.2347, 0.4073]]}, "run_times": ["r²SCAN and HSE06 on the channel's crystal in our DFT code (4 atoms): 11 s on 16 vCPUs (Intel Xeon).", "melt, quench and vibrations of the glass with PET-MAD, 6 runs (100 atoms): 1,574 to 2,303 s each on 4 vCPUs (AMD EPYC).", "r²SCAN relaxation of the glass in our DFT code, 6 runs (100 atoms): 156 to 821 s each on 16 vCPUs (Intel Xeon).", "levels of the glass in our DFT code, once with HSE06 and twice with dielectric-dependent PBE0, 6 runs (100 atoms): 279 to 412 s each on 16 vCPUs (Intel Xeon).", "melt and quench of the insulator on the channel with PET-MAD, 10 runs (277 atoms): 1,018 to 1,668 s each on 16 vCPUs (AMD EPYC, Intel Xeon).", "r²SCAN relaxation of the stack in our DFT code, 10 runs (367 atoms): 506 to 713 s each on 16 vCPUs (Intel Xeon)."]}